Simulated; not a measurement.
{"material": "amorphous Ti₀.₈Be₀.₂O₁.₈ on 4H-SiC", "family": "amorphous insulators on GaN and silicon carbide", "design": {"channel": "4H-SiC", "host": "Ti", "guest": "Be", "share": 0.2, "nitrogen": 0}, "what": "one periodic stack of amorphous Ti₀.₈Be₀.₂O₁.₈ and 4H-SiC(0001), with two interfaces", "formula": "Be7Ti28C120H24O75Si120", "method": "Quenched from the melt with the learned potential PET-MAD, and partly relaxed in r²SCAN with the channel's inner planes held. The barriers use this stack's line-up, HSE06 edges for the channel, and dielectric-dependent PBE0 edges for the vibrating glass. The channel is two mirrored halves, whose backs are capped with hydrogen and face each other across a gap.", "check_against_measurements": {"summary": "Barriers for holes were compared with 18 photoemission values from three groups, mostly of simple oxides on GaN. A change of insulator within one group's values was 0.63 eV off, against 1.03 eV for predicting no change, but among the metal oxides alone it was hardly better than predicting no change. Barriers for electrons failed the same check (1.6 eV off, no better than no change), and oxynitrides, the interface's own dipole and the other properties are unchecked.", "properties": {"barrier for holes": {"bar": "missed, with an error in a change of 0.63 eV, where 0.5 was allowed and predicting no change gives 1.03", "least_change_taken_as_resolved": "0.65 eV"}}, "failed": {"barrier for electrons": "an error in a change of 1.63 eV, against a bar of 0.50 and 1.60 for predicting no change"}}, "known_limit": "Against 12 measured cases on GaN and SiC, ten of this method's conduction edges were within about 0.8 eV, as often high as low. MgO's was about 3 eV too low, and that of an oxide of Al and Ti 1.5 eV too high. So a change in the barrier for electrons between insulators was no better than predicting none.", "caveats": ["By our own rule, a cell is partly crystallised if its cations' strongest Bragg peak is over half a perfect crystal's. Glassy ones have 0.15 to 0.4 of it, and some lie between.", "The hybrid's gaps of these glasses can miss those of real films by about 2 eV either way. Silica's is 9.9 eV against a measured 8.9 (Afanas'ev and Stesmans, 2000), and MgO's barriers on GaN are 2.3 eV for holes and 0.1 for electrons, against a measured 1.2 and 2.8 (Supardan and colleagues, 2019)."], "quench_ps": 13.8, "partly_crystallised": false, "strongest_bragg_peak_of_the_cations": 0.232, "barriers_ev": {"electrons": -0.383, "holes": 2.037}, "r2scan_gap_at_one_k_point_ev": 1.421, "largest_force_left_ev_angstrom": 0.061, "structure_from_learned_potential": {"lattice_angstrom": [[9.228, 5.328, 0.0], [-9.228, 5.328, 0.0], [0.0, 0.0, 44.618]], "sites_fractional": [["Si", 0.9933, 0.4993, 0.6138], ["Si", 0.1678, 0.8361, 0.6146], ["Si", 0.0021, 0.0007, 0.6151], ["Si", 0.1631, 0.3361, 0.6158], ["Si", 0.324, 0.666, 0.6159], ["Si", 0.3311, 0.169, 0.6145], ["Si", 0.5021, 0.5007, 0.6155], ["Si", 0.6614, 0.8283, 0.6154], ["Si", 0.4999, 0.0008, 0.6133], ["Si", 0.6597, 0.3287, 0.6129], ["Si", 0.8329, 0.6659, 0.6139], ["Si", 0.8325, 0.1651, 0.6142], ["C", 0.1618, 0.6662, 0.5997], ["C", 0.3339, 0.0035, 0.6001], ["C", 0.165, 0.17, 0.6006], ["C", 0.3334, 0.502, 0.6024], ["C", 0.4951, 0.8307, 0.6009], ["C", 0.4963, 0.3342, 0.5996], ["C", 0.6658, 0.6653, 0.6002], ["C", 0.8313, 0.9967, 0.6013], ["C", 0.6668, 0.1658, 0.5996], ["C", 0.8278, 0.4974, 0.5997], ["C", 0.9997, 0.8337, 0.6005], ["C", 0.998, 0.3337, 0.6002], ["Si", 0.166, 0.6666, 0.5579], ["Si", 0.3333, 0.0007, 0.5579], ["Si", 0.1663, 0.1676, 0.5582], ["Si", 0.3334, 0.5004, 0.5588], ["Si", 0.4986, 0.8323, 0.5583], ["Si", 0.4991, 0.3338, 0.5577], ["Si", 0.6664, 0.6662, 0.558], ["Si", 0.833, 0.9991, 0.5585], ["Si", 0.6669, 0.1665, 0.5576], ["Si", 0.8325, 0.4997, 0.5576], ["Si", 0.9999, 0.8334, 0.5581], ["Si", 0.9999, 0.3333, 0.558], ["C", 0.1667, 0.5, 0.5438], ["C", 0.3333, 0.8333, 0.5438], ["C", 0.1667, 1.0, 0.5438], ["C", 0.3333, 0.3333, 0.5438], ["C", 0.5, 0.6667, 0.5438], ["C", 0.5, 0.1667, 0.5438], ["C", 0.6667, 0.5, 0.5438], ["C", 0.8333, 0.8333, 0.5438], ["C", 0.6667, 1.0, 0.5438], ["C", 0.8333, 0.3333, 0.5438], ["C", 0.0, 0.6667, 0.5438], ["C", 0.0, 0.1667, 0.5438], ["Si", 0.1667, 0.5, 0.5013], ["Si", 0.3333, 0.8333, 0.5013], ["Si", 0.1667, 1.0, 0.5013], ["Si", 0.3333, 0.3333, 0.5013], ["Si", 0.5, 0.6667, 0.5013], ["Si", 0.5, 0.1667, 0.5013], ["Si", 0.6667, 0.5, 0.5013], ["Si", 0.8333, 0.8333, 0.5013], ["Si", 0.6667, 1.0, 0.5013], ["Si", 0.8333, 0.3333, 0.5013], ["Si", 0.0, 0.6667, 0.5013], ["Si", 0.0, 0.1667, 0.5013], ["C", 0.1667, 0.6667, 0.4872], ["C", 0.3333, 0.0, 0.4872], ["C", 0.1667, 0.1667, 0.4872], ["C", 0.3333, 0.5, 0.4872], ["C", 0.5, 0.8333, 0.4872], ["C", 0.5, 0.3333, 0.4872], ["C", 0.6667, 0.6667, 0.4872], ["C", 0.8333, 0.0, 0.4872], ["C", 0.6667, 0.1667, 0.4872], ["C", 0.8333, 0.5, 0.4872], ["C", 0.0, 0.8333, 0.4872], ["C", 0.0, 0.3333, 0.4872], ["Si", 0.1667, 0.6667, 0.4449], ["Si", 0.3333, 0.0, 0.4449], ["Si", 0.1667, 0.1667, 0.4449], ["Si", 0.3333, 0.5, 0.4449], ["Si", 0.5, 0.8333, 0.4449], ["Si", 0.5, 0.3333, 0.4449], ["Si", 0.6667, 0.6667, 0.4449], ["Si", 0.8333, 0.0, 0.4449], ["Si", 0.6667, 0.1667, 0.4449], ["Si", 0.8333, 0.5, 0.4449], ["Si", 0.0, 0.8333, 0.4449], ["Si", 0.0, 0.3333, 0.4449], ["C", 1.0, 0.5, 0.4309], ["C", 0.1667, 0.8333, 0.4309], ["C", 0.0, 0.0, 0.4309], ["C", 0.1667, 0.3333, 0.4309], ["C", 0.3333, 0.6667, 0.4309], ["C", 0.3333, 0.1667, 0.4309], ["C", 0.5, 0.5, 0.4309], ["C", 0.6667, 0.8333, 0.4309], ["C", 0.5, 1.0, 0.4309], ["C", 0.6667, 0.3333, 0.4309], ["C", 0.8333, 0.6667, 0.4309], ["C", 0.8333, 0.1667, 0.4309], ["Si", 1.0, 0.5, 0.3885], ["Si", 0.1667, 0.8333, 0.3885], ["Si", 0.0, 0.0, 0.3885], ["Si", 0.1667, 0.3333, 0.3885], ["Si", 0.3333, 0.6667, 0.3885], ["Si", 0.3333, 0.1667, 0.3885], ["Si", 0.5, 0.5, 0.3885], ["Si", 0.6667, 0.8333, 0.3885], ["Si", 0.5, 1.0, 0.3885], ["Si", 0.6667, 0.3333, 0.3885], ["Si", 0.8333, 0.6667, 0.3885], ["Si", 0.8333, 0.1667, 0.3885], ["C", 0.1667, 0.6667, 0.3743], ["C", 0.3333, 0.0, 0.3743], ["C", 0.1667, 0.1667, 0.3743], ["C", 0.3333, 0.5, 0.3743], ["C", 0.5, 0.8333, 0.3743], ["C", 0.5, 0.3333, 0.3743], ["C", 0.6667, 0.6667, 0.3743], ["C", 0.8333, 0.0, 0.3743], ["C", 0.6667, 0.1667, 0.3743], ["C", 0.8333, 0.5, 0.3743], ["C", 0.0, 0.8333, 0.3743], ["C", 0.0, 0.3333, 0.3743], ["H", 0.1667, 0.6667, 0.3504], ["H", 0.3333, 0.0, 0.3504], ["H", 0.1667, 0.1667, 0.3504], ["H", 0.3333, 0.5, 0.3504], ["H", 0.5, 0.8333, 0.3504], ["H", 0.5, 0.3333, 0.3504], ["H", 0.6667, 0.6667, 0.3504], ["H", 0.8333, 0.0, 0.3504], ["H", 0.6667, 0.1667, 0.3504], ["H", 0.8333, 0.5, 0.3504], ["H", 0.0, 0.8333, 0.3504], ["H", 0.0, 0.3333, 0.3504], ["Si", 0.9971, 0.5012, 0.0006], ["Si", 0.1662, 0.8381, 0.9999], ["Si", 0.9994, 0.9997, 0.9999], ["Si", 0.1652, 0.3351, 0.0008], ["Si", 0.3343, 0.6686, 0.0001], ["Si", 0.3365, 0.1687, 0.0001], ["Si", 0.4964, 0.4987, 0.0008], ["Si", 0.6698, 0.8421, 0.9983], ["Si", 0.4968, 0.0008, 0.0005], ["Si", 0.6649, 0.3378, 0.0001], ["Si", 0.835, 0.671, 0.0009], ["Si", 0.8333, 0.1675, 0.0004], ["C", 0.1661, 0.6692, 0.0131], ["C", 0.3318, 0.0012, 0.0149], ["C", 0.1672, 0.1675, 0.0133], ["C", 0.3322, 0.5017, 0.0145], ["C", 0.501, 0.8357, 0.0137], ["C", 0.4997, 0.335, 0.015], ["C", 0.6654, 0.67, 0.0125], ["C", 0.8353, 0.0027, 0.0145], ["C", 0.6655, 0.1695, 0.0131], ["C", 0.8316, 0.5022, 0.0147], ["C", 0.0004, 0.8354, 0.0148], ["C", 0.9988, 0.3356, 0.0143], ["Si", 0.1666, 0.6673, 0.0561], ["Si", 0.3329, 0.0001, 0.0567], ["Si", 0.1667, 0.1665, 0.0561], ["Si", 0.3332, 0.5003, 0.0566], ["Si", 0.5005, 0.8338, 0.0561], ["Si", 0.5, 0.3334, 0.0568], ["Si", 0.6664, 0.6676, 0.0558], ["Si", 0.8337, 0.0002, 0.0564], ["Si", 0.6663, 0.1672, 0.0561], ["Si", 0.8328, 0.5002, 0.0567], ["Si", 0.0002, 0.8338, 0.0567], ["Si", 0.9997, 0.3336, 0.0565], ["C", 0.1667, 0.5, 0.0704], ["C", 0.3333, 0.8333, 0.0704], ["C", 0.1667, 1.0, 0.0704], ["C", 0.3333, 0.3333, 0.0704], ["C", 0.5, 0.6667, 0.0704], ["C", 0.5, 0.1667, 0.0704], ["C", 0.6667, 0.5, 0.0704], ["C", 0.8333, 0.8333, 0.0704], ["C", 0.6667, 1.0, 0.0704], ["C", 0.8333, 0.3333, 0.0704], ["C", 0.0, 0.6667, 0.0704], ["C", 0.0, 0.1667, 0.0704], ["Si", 0.1667, 0.5, 0.1129], ["Si", 0.3333, 0.8333, 0.1129], ["Si", 0.1667, 1.0, 0.1129], ["Si", 0.3333, 0.3333, 0.1129], ["Si", 0.5, 0.6667, 0.1129], ["Si", 0.5, 0.1667, 0.1129], ["Si", 0.6667, 0.5, 0.1129], ["Si", 0.8333, 0.8333, 0.1129], ["Si", 0.6667, 1.0, 0.1129], ["Si", 0.8333, 0.3333, 0.1129], ["Si", 0.0, 0.6667, 0.1129], ["Si", 0.0, 0.1667, 0.1129], ["C", 0.1667, 0.6667, 0.127], ["C", 0.3333, 0.0, 0.127], ["C", 0.1667, 0.1667, 0.127], ["C", 0.3333, 0.5, 0.127], ["C", 0.5, 0.8333, 0.127], ["C", 0.5, 0.3333, 0.127], ["C", 0.6667, 0.6667, 0.127], ["C", 0.8333, 0.0, 0.127], ["C", 0.6667, 0.1667, 0.127], ["C", 0.8333, 0.5, 0.127], ["C", 0.0, 0.8333, 0.127], ["C", 0.0, 0.3333, 0.127], ["Si", 0.1667, 0.6667, 0.1693], ["Si", 0.3333, 0.0, 0.1693], ["Si", 0.1667, 0.1667, 0.1693], ["Si", 0.3333, 0.5, 0.1693], ["Si", 0.5, 0.8333, 0.1693], ["Si", 0.5, 0.3333, 0.1693], ["Si", 0.6667, 0.6667, 0.1693], ["Si", 0.8333, 0.0, 0.1693], ["Si", 0.6667, 0.1667, 0.1693], ["Si", 0.8333, 0.5, 0.1693], ["Si", 0.0, 0.8333, 0.1693], ["Si", 0.0, 0.3333, 0.1693], ["C", 1.0, 0.5, 0.1833], ["C", 0.1667, 0.8333, 0.1833], ["C", 0.0, 0.0, 0.1833], ["C", 0.1667, 0.3333, 0.1833], ["C", 0.3333, 0.6667, 0.1833], ["C", 0.3333, 0.1667, 0.1833], ["C", 0.5, 0.5, 0.1833], ["C", 0.6667, 0.8333, 0.1833], ["C", 0.5, 1.0, 0.1833], ["C", 0.6667, 0.3333, 0.1833], ["C", 0.8333, 0.6667, 0.1833], ["C", 0.8333, 0.1667, 0.1833], ["Si", 1.0, 0.5, 0.2257], ["Si", 0.1667, 0.8333, 0.2257], ["Si", 0.0, 0.0, 0.2257], ["Si", 0.1667, 0.3333, 0.2257], ["Si", 0.3333, 0.6667, 0.2257], ["Si", 0.3333, 0.1667, 0.2257], ["Si", 0.5, 0.5, 0.2257], ["Si", 0.6667, 0.8333, 0.2257], ["Si", 0.5, 1.0, 0.2257], ["Si", 0.6667, 0.3333, 0.2257], ["Si", 0.8333, 0.6667, 0.2257], ["Si", 0.8333, 0.1667, 0.2257], ["C", 0.1667, 0.6667, 0.2399], ["C", 0.3333, 0.0, 0.2399], ["C", 0.1667, 0.1667, 0.2399], ["C", 0.3333, 0.5, 0.2399], ["C", 0.5, 0.8333, 0.2399], ["C", 0.5, 0.3333, 0.2399], ["C", 0.6667, 0.6667, 0.2399], ["C", 0.8333, 0.0, 0.2399], ["C", 0.6667, 0.1667, 0.2399], ["C", 0.8333, 0.5, 0.2399], ["C", 0.0, 0.8333, 0.2399], ["C", 0.0, 0.3333, 0.2399], ["H", 0.1667, 0.6667, 0.2638], ["H", 0.3333, 0.0, 0.2638], ["H", 0.1667, 0.1667, 0.2638], ["H", 0.3333, 0.5, 0.2638], ["H", 0.5, 0.8333, 0.2638], ["H", 0.5, 0.3333, 0.2638], ["H", 0.6667, 0.6667, 0.2638], ["H", 0.8333, 0.0, 0.2638], ["H", 0.6667, 0.1667, 0.2638], ["H", 0.8333, 0.5, 0.2638], ["H", 0.0, 0.8333, 0.2638], ["H", 0.0, 0.3333, 0.2638], ["O", 0.0871, 0.2721, 0.8141], ["Ti", 0.0132, 0.1023, 0.8307], ["O", 0.8342, 0.1603, 0.6506], ["Ti", 0.8822, 0.5873, 0.683], ["O", 0.6941, 0.4539, 0.6962], ["Ti", 0.1575, 0.1063, 0.6825], ["O", 0.8431, 0.0461, 0.8522], ["O", 0.8706, 0.2091, 0.7697], ["O", 0.1734, 0.9849, 0.9133], ["O", 0.3329, 0.8413, 0.9148], ["O", 0.3651, 0.8452, 0.7], ["O", 0.1658, 0.9903, 0.7131], ["Ti", 0.8125, 0.5402, 0.8185], ["O", 0.6374, 0.2262, 0.8593], ["O", 0.3328, 0.1834, 0.6512], ["O", 0.9458, 0.7034, 0.7968], ["Ti", 0.4811, 0.3511, 0.9365], ["Ti", 0.8813, 0.17, 0.6899], ["O", 0.6896, 0.0618, 0.9095], ["O", 0.4968, 0.1527, 0.7037], ["O", 0.3365, 0.6663, 0.9637], ["O", 0.3811, 0.2331, 0.8068], ["O", 0.9926, 0.9819, 0.9631], ["O", 0.6364, 0.5073, 0.9152], ["O", 0.334, 0.2633, 0.7016], ["O", 0.0833, 0.4915, 0.7883], ["O", 0.5155, 0.6991, 0.9097], ["O", 0.8692, 0.5681, 0.8563], ["Be", 0.8933, 0.5487, 0.888], ["O", 0.6884, 0.7433, 0.8602], ["O", 0.5212, 0.505, 0.6535], ["O", 0.7019, 0.0538, 0.707], ["O", 0.1069, 0.7432, 0.7471], ["O", 0.3189, 0.7136, 0.7644], ["Ti", 0.5325, 0.0114, 0.6894], ["O", 0.8359, 0.6595, 0.6507], ["O", 0.837, 0.8516, 0.9157], ["O", 0.4785, 0.4729, 0.9644], ["Ti", 0.5227, 0.3385, 0.6773], ["O", 0.234, 0.8311, 0.8104], ["Be", 0.234, 0.761, 0.6693], ["Ti", 0.269, 0.0202, 0.8055], ["O", 0.0282, 0.0103, 0.6511], ["O", 0.0228, 0.1347, 0.7015], ["O", 0.9815, 0.1643, 0.9166], ["O", 0.9796, 0.4966, 0.6502], ["Ti", 0.2419, 0.6976, 0.7252], ["O", 0.1671, 0.8576, 0.9628], ["Ti", 0.662, 0.2097, 0.8976], ["Ti", 0.4749, 0.6869, 0.7768], ["Ti", 0.345, 0.6791, 0.9233], ["O", 0.9753, 0.4976, 0.9639], ["O", 0.6851, 0.8713, 0.9624], ["Ti", 0.7274, 0.7333, 0.7366], ["O", 0.8183, 0.3942, 0.8027], ["O", 0.5183, 0.7348, 0.8135], ["O", 0.9575, 0.3576, 0.6994], ["Be", 0.6052, 0.6689, 0.6696], ["O", 0.1005, 0.6492, 0.6928], ["O", 0.6087, 0.459, 0.8175], ["O", 0.3588, 0.1723, 0.9637], ["O", 0.3136, 0.034, 0.7658], ["Ti", 0.124, 0.6895, 0.7851], ["O", 0.245, 0.54, 0.7118], ["O", 0.4788, 0.1691, 0.9139], ["O", 0.8326, 0.1605, 0.9641], ["O", 0.8537, 0.6769, 0.964], ["Ti", 0.2773, 0.1398, 0.8818], ["O", 0.1534, 0.3508, 0.6527], ["Ti", 0.001, 0.8565, 0.9335], ["O", 0.6409, 0.8459, 0.754], ["O", 0.3363, 0.4732, 0.7854], ["Ti", 0.5075, 0.2753, 0.8406], ["Be", 0.0296, 0.8375, 0.7309], ["O", 0.16, 0.3378, 0.9646], ["Ti", 0.7552, 0.0227, 0.7763], ["O", 0.5124, 0.0046, 0.6499], ["Be", 0.948, 0.8609, 0.7883], ["Ti", 0.7001, 0.8887, 0.8336], ["Ti", 0.1245, 0.4794, 0.6781], ["Ti", 0.6713, 0.6899, 0.8988], ["O", 0.8185, 0.3973, 0.9068], ["O", 0.3036, 0.29, 0.9164], ["O", 0.6313, 0.3103, 0.6489], ["Ti", 0.3423, 0.9869, 0.9372], ["O", 0.6449, 0.8031, 0.6511], ["O", 0.4343, 0.327, 0.869], ["O", 0.1996, 0.5042, 0.9106], ["O", 0.6291, 0.6856, 0.7036], ["O", 0.4751, 0.9945, 0.9641], ["O", 0.9228, 0.8628, 0.7536], ["Be", 0.919, 0.3543, 0.7864], ["Ti", 0.3565, 0.1419, 0.7306], ["O", 0.2897, 0.6591, 0.6525], ["O", 0.1843, 0.8451, 0.6504], ["Ti", 0.8406, 0.5127, 0.9421], ["O", 0.652, 0.0092, 0.8074], ["O", 0.0872, 0.9921, 0.8071], ["Ti", 0.1491, 0.321, 0.9247], ["O", 0.6661, 0.3618, 0.9628], ["O", 0.1273, 0.131, 0.864], ["O", 0.603, 0.6007, 0.7657], ["O", 0.8377, 0.9268, 0.803], ["Be", 0.1739, 0.4143, 0.7958], ["O", 0.8982, 0.7178, 0.7105], ["Ti", 0.8051, 0.0276, 0.9348], ["O", 0.3432, 0.074, 0.8497], ["O", 0.9498, 0.6664, 0.9139], ["O", 0.4671, 0.3115, 0.752], ["Ti", 0.472, 0.409, 0.7839]]}, "structure_after_r2scan": {"lattice_angstrom": [[9.228, 5.328, 0.0], [-9.228, 5.328, 0.0], [0.0, 0.0, 44.618]], "sites_fractional": [["Si", 0.9941, 0.4977, 0.6134], ["Si", 0.1689, 0.8335, 0.6146], ["Si", 0.0029, 0.9984, 0.6147], ["Si", 0.1642, 0.3336, 0.6149], ["Si", 0.3254, 0.6636, 0.6151], ["Si", 0.332, 0.167, 0.6141], ["Si", 0.5035, 0.4985, 0.6151], ["Si", 0.6621, 0.8265, 0.6154], ["Si", 0.5009, 0.9987, 0.6127], ["Si", 0.6604, 0.3262, 0.6121], ["Si", 0.8342, 0.6644, 0.6137], ["Si", 0.8334, 0.1633, 0.614], ["C", 0.1624, 0.6641, 0.5996], ["C", 0.3343, 0.0013, 0.6001], ["C", 0.1656, 0.1678, 0.6004], ["C", 0.3347, 0.4998, 0.6021], ["C", 0.4961, 0.8288, 0.6007], ["C", 0.4971, 0.3324, 0.5994], ["C", 0.6671, 0.6641, 0.6002], ["C", 0.832, 0.9951, 0.6014], ["C", 0.6679, 0.164, 0.5993], ["C", 0.8285, 0.4959, 0.5997], ["C", 0.0008, 0.8317, 0.6005], ["C", 0.9985, 0.3323, 0.6002], ["Si", 0.1659, 0.6663, 0.5578], ["Si", 0.3334, 0.0003, 0.5579], ["Si", 0.1664, 0.1671, 0.5581], ["Si", 0.3338, 0.5, 0.5586], ["Si", 0.4989, 0.832, 0.5581], ["Si", 0.4991, 0.3335, 0.5575], ["Si", 0.6667, 0.6661, 0.558], ["Si", 0.833, 0.9987, 0.5584], ["Si", 0.6672, 0.1662, 0.5574], ["Si", 0.8325, 0.4994, 0.5575], ["Si", 0.0001, 0.833, 0.5581], ["Si", 0.9998, 0.3331, 0.5579], ["C", 0.1667, 0.5, 0.5438], ["C", 0.3333, 0.8333, 0.5438], ["C", 0.1667, 1.0, 0.5438], ["C", 0.3333, 0.3333, 0.5438], ["C", 0.5, 0.6667, 0.5438], ["C", 0.5, 0.1667, 0.5438], ["C", 0.6667, 0.5, 0.5438], ["C", 0.8333, 0.8333, 0.5438], ["C", 0.6667, 1.0, 0.5438], ["C", 0.8333, 0.3333, 0.5438], ["C", 0.0, 0.6667, 0.5438], ["C", 0.0, 0.1667, 0.5438], ["Si", 0.1667, 0.5, 0.5013], ["Si", 0.3333, 0.8333, 0.5013], ["Si", 0.1667, 1.0, 0.5013], ["Si", 0.3333, 0.3333, 0.5013], ["Si", 0.5, 0.6667, 0.5013], ["Si", 0.5, 0.1667, 0.5013], ["Si", 0.6667, 0.5, 0.5013], ["Si", 0.8333, 0.8333, 0.5013], ["Si", 0.6667, 1.0, 0.5013], ["Si", 0.8333, 0.3333, 0.5013], ["Si", 0.0, 0.6667, 0.5013], ["Si", 0.0, 0.1667, 0.5013], ["C", 0.1667, 0.6667, 0.4872], ["C", 0.3333, 0.0, 0.4872], ["C", 0.1667, 0.1667, 0.4872], ["C", 0.3333, 0.5, 0.4872], ["C", 0.5, 0.8333, 0.4872], ["C", 0.5, 0.3333, 0.4872], ["C", 0.6667, 0.6667, 0.4872], ["C", 0.8333, 0.0, 0.4872], ["C", 0.6667, 0.1667, 0.4872], ["C", 0.8333, 0.5, 0.4872], ["C", 0.0, 0.8333, 0.4872], ["C", 0.0, 0.3333, 0.4872], ["Si", 0.1667, 0.6667, 0.4449], ["Si", 0.3333, 0.0, 0.4449], ["Si", 0.1667, 0.1667, 0.4449], ["Si", 0.3333, 0.5, 0.4449], ["Si", 0.5, 0.8333, 0.4449], ["Si", 0.5, 0.3333, 0.4449], ["Si", 0.6667, 0.6667, 0.4449], ["Si", 0.8333, 0.0, 0.4449], ["Si", 0.6667, 0.1667, 0.4449], ["Si", 0.8333, 0.5, 0.4449], ["Si", 0.0, 0.8333, 0.4449], ["Si", 0.0, 0.3333, 0.4449], ["C", 1.0, 0.5, 0.4309], ["C", 0.1667, 0.8333, 0.4309], ["C", 0.0, 0.0, 0.4309], ["C", 0.1667, 0.3333, 0.4309], ["C", 0.3333, 0.6667, 0.4309], ["C", 0.3333, 0.1667, 0.4309], ["C", 0.5, 0.5, 0.4309], ["C", 0.6667, 0.8333, 0.4309], ["C", 0.5, 1.0, 0.4309], ["C", 0.6667, 0.3333, 0.4309], ["C", 0.8333, 0.6667, 0.4309], ["C", 0.8333, 0.1667, 0.4309], ["Si", 1.0, 0.5, 0.3885], ["Si", 0.1667, 0.8333, 0.3885], ["Si", 0.0, 0.0, 0.3885], ["Si", 0.1667, 0.3333, 0.3885], ["Si", 0.3333, 0.6667, 0.3885], ["Si", 0.3333, 0.1667, 0.3885], ["Si", 0.5, 0.5, 0.3885], ["Si", 0.6667, 0.8333, 0.3885], ["Si", 0.5, 1.0, 0.3885], ["Si", 0.6667, 0.3333, 0.3885], ["Si", 0.8333, 0.6667, 0.3885], ["Si", 0.8333, 0.1667, 0.3885], ["C", 0.1667, 0.6667, 0.3743], ["C", 0.3333, 0.0, 0.3743], ["C", 0.1667, 0.1667, 0.3743], ["C", 0.3333, 0.5, 0.3743], ["C", 0.5, 0.8333, 0.3743], ["C", 0.5, 0.3333, 0.3743], ["C", 0.6667, 0.6667, 0.3743], ["C", 0.8333, 0.0, 0.3743], ["C", 0.6667, 0.1667, 0.3743], ["C", 0.8333, 0.5, 0.3743], ["C", 0.0, 0.8333, 0.3743], ["C", 0.0, 0.3333, 0.3743], ["H", 0.1667, 0.6667, 0.3504], ["H", 0.3333, 0.0, 0.3504], ["H", 0.1667, 0.1667, 0.3504], ["H", 0.3333, 0.5, 0.3504], ["H", 0.5, 0.8333, 0.3504], ["H", 0.5, 0.3333, 0.3504], ["H", 0.6667, 0.6667, 0.3504], ["H", 0.8333, 0.0, 0.3504], ["H", 0.6667, 0.1667, 0.3504], ["H", 0.8333, 0.5, 0.3504], ["H", 0.0, 0.8333, 0.3504], ["H", 0.0, 0.3333, 0.3504], ["Si", 0.9981, 0.5004, 0.0005], ["Si", 0.1674, 0.8374, 1.0], ["Si", 0.0003, 0.9995, 0.9997], ["Si", 0.1668, 0.3345, 0.0005], ["Si", 0.3355, 0.6678, 1.0], ["Si", 0.338, 0.1683, 1.0], ["Si", 0.4976, 0.4984, 0.0007], ["Si", 0.671, 0.8408, 0.9983], ["Si", 0.4981, 0.9997, 0.0005], ["Si", 0.6663, 0.3371, 0.0003], ["Si", 0.8364, 0.6706, 0.0007], ["Si", 0.8349, 0.1668, 0.0002], ["C", 0.1672, 0.6686, 0.0128], ["C", 0.3332, 0.0008, 0.0147], ["C", 0.1685, 0.1672, 0.013], ["C", 0.3332, 0.5011, 0.0144], ["C", 0.5019, 0.8347, 0.0137], ["C", 0.5009, 0.3347, 0.0149], ["C", 0.6667, 0.6692, 0.0123], ["C", 0.8363, 0.0021, 0.0145], ["C", 0.667, 0.1688, 0.013], ["C", 0.833, 0.5019, 0.0146], ["C", 0.0014, 0.8352, 0.0146], ["C", 0.0002, 0.3351, 0.014], ["Si", 0.1667, 0.6671, 0.056], ["Si", 0.3329, 0.9999, 0.0566], ["Si", 0.1668, 0.1664, 0.056], ["Si", 0.3333, 0.5002, 0.0565], ["Si", 0.5006, 0.8335, 0.0561], ["Si", 0.5001, 0.3333, 0.0567], ["Si", 0.6666, 0.6673, 0.0558], ["Si", 0.8338, 0.0001, 0.0564], ["Si", 0.6666, 0.167, 0.056], ["Si", 0.8329, 0.5001, 0.0567], ["Si", 0.0003, 0.8338, 0.0566], ["Si", 0.9999, 0.3335, 0.0564], ["C", 0.1667, 0.5, 0.0704], ["C", 0.3333, 0.8333, 0.0704], ["C", 0.1667, 1.0, 0.0704], ["C", 0.3333, 0.3333, 0.0704], ["C", 0.5, 0.6667, 0.0704], ["C", 0.5, 0.1667, 0.0704], ["C", 0.6667, 0.5, 0.0704], ["C", 0.8333, 0.8333, 0.0704], ["C", 0.6667, 1.0, 0.0704], ["C", 0.8333, 0.3333, 0.0704], ["C", 0.0, 0.6667, 0.0704], ["C", 0.0, 0.1667, 0.0704], ["Si", 0.1667, 0.5, 0.1129], ["Si", 0.3333, 0.8333, 0.1129], ["Si", 0.1667, 1.0, 0.1129], ["Si", 0.3333, 0.3333, 0.1129], ["Si", 0.5, 0.6667, 0.1129], ["Si", 0.5, 0.1667, 0.1129], ["Si", 0.6667, 0.5, 0.1129], ["Si", 0.8333, 0.8333, 0.1129], ["Si", 0.6667, 1.0, 0.1129], ["Si", 0.8333, 0.3333, 0.1129], ["Si", 0.0, 0.6667, 0.1129], ["Si", 0.0, 0.1667, 0.1129], ["C", 0.1667, 0.6667, 0.127], ["C", 0.3333, 0.0, 0.127], ["C", 0.1667, 0.1667, 0.127], ["C", 0.3333, 0.5, 0.127], ["C", 0.5, 0.8333, 0.127], ["C", 0.5, 0.3333, 0.127], ["C", 0.6667, 0.6667, 0.127], ["C", 0.8333, 0.0, 0.127], ["C", 0.6667, 0.1667, 0.127], ["C", 0.8333, 0.5, 0.127], ["C", 0.0, 0.8333, 0.127], ["C", 0.0, 0.3333, 0.127], ["Si", 0.1667, 0.6667, 0.1693], ["Si", 0.3333, 0.0, 0.1693], ["Si", 0.1667, 0.1667, 0.1693], ["Si", 0.3333, 0.5, 0.1693], ["Si", 0.5, 0.8333, 0.1693], ["Si", 0.5, 0.3333, 0.1693], ["Si", 0.6667, 0.6667, 0.1693], ["Si", 0.8333, 0.0, 0.1693], ["Si", 0.6667, 0.1667, 0.1693], ["Si", 0.8333, 0.5, 0.1693], ["Si", 0.0, 0.8333, 0.1693], ["Si", 0.0, 0.3333, 0.1693], ["C", 1.0, 0.5, 0.1833], ["C", 0.1667, 0.8333, 0.1833], ["C", 0.0, 0.0, 0.1833], ["C", 0.1667, 0.3333, 0.1833], ["C", 0.3333, 0.6667, 0.1833], ["C", 0.3333, 0.1667, 0.1833], ["C", 0.5, 0.5, 0.1833], ["C", 0.6667, 0.8333, 0.1833], ["C", 0.5, 1.0, 0.1833], ["C", 0.6667, 0.3333, 0.1833], ["C", 0.8333, 0.6667, 0.1833], ["C", 0.8333, 0.1667, 0.1833], ["Si", 1.0, 0.5, 0.2257], ["Si", 0.1667, 0.8333, 0.2257], ["Si", 0.0, 0.0, 0.2257], ["Si", 0.1667, 0.3333, 0.2257], ["Si", 0.3333, 0.6667, 0.2257], ["Si", 0.3333, 0.1667, 0.2257], ["Si", 0.5, 0.5, 0.2257], ["Si", 0.6667, 0.8333, 0.2257], ["Si", 0.5, 1.0, 0.2257], ["Si", 0.6667, 0.3333, 0.2257], ["Si", 0.8333, 0.6667, 0.2257], ["Si", 0.8333, 0.1667, 0.2257], ["C", 0.1667, 0.6667, 0.2399], ["C", 0.3333, 0.0, 0.2399], ["C", 0.1667, 0.1667, 0.2399], ["C", 0.3333, 0.5, 0.2399], ["C", 0.5, 0.8333, 0.2399], ["C", 0.5, 0.3333, 0.2399], ["C", 0.6667, 0.6667, 0.2399], ["C", 0.8333, 0.0, 0.2399], ["C", 0.6667, 0.1667, 0.2399], ["C", 0.8333, 0.5, 0.2399], ["C", 0.0, 0.8333, 0.2399], ["C", 0.0, 0.3333, 0.2399], ["H", 0.1667, 0.6667, 0.2638], ["H", 0.3333, 0.0, 0.2638], ["H", 0.1667, 0.1667, 0.2638], ["H", 0.3333, 0.5, 0.2638], ["H", 0.5, 0.8333, 0.2638], ["H", 0.5, 0.3333, 0.2638], ["H", 0.6667, 0.6667, 0.2638], ["H", 0.8333, 0.0, 0.2638], ["H", 0.6667, 0.1667, 0.2638], ["H", 0.8333, 0.5, 0.2638], ["H", 0.0, 0.8333, 0.2638], ["H", 0.0, 0.3333, 0.2638], ["O", 0.1138, 0.2572, 0.8106], ["Ti", 0.0374, 0.092, 0.8298], ["O", 0.8362, 0.1582, 0.6506], ["Ti", 0.8916, 0.5793, 0.6811], ["O", 0.7051, 0.449, 0.6949], ["Ti", 0.164, 0.0947, 0.6816], ["O", 0.8666, 0.039, 0.8505], ["O", 0.9, 0.1955, 0.7669], ["O", 0.1799, 0.9829, 0.9133], ["O", 0.3373, 0.8375, 0.9144], ["O", 0.3804, 0.8382, 0.6988], ["O", 0.1784, 0.9778, 0.7116], ["Ti", 0.8417, 0.522, 0.818], ["O", 0.6552, 0.2159, 0.86], ["O", 0.3349, 0.1811, 0.651], ["O", 0.9755, 0.6893, 0.7967], ["Ti", 0.4877, 0.3497, 0.9376], ["Ti", 0.8933, 0.1642, 0.6891], ["O", 0.6999, 0.0553, 0.9096], ["O", 0.5075, 0.1444, 0.7022], ["O", 0.3393, 0.6647, 0.9635], ["O", 0.4137, 0.2202, 0.8055], ["O", 0.9935, 0.983, 0.9627], ["O", 0.6457, 0.5061, 0.9159], ["O", 0.3414, 0.2537, 0.7022], ["O", 0.1153, 0.4787, 0.7853], ["O", 0.5217, 0.6963, 0.9096], ["O", 0.9018, 0.5492, 0.8555], ["Be", 0.9087, 0.5415, 0.8884], ["O", 0.7029, 0.736, 0.8612], ["O", 0.5274, 0.5011, 0.6532], ["O", 0.7149, 0.0469, 0.7064], ["O", 0.1317, 0.734, 0.7472], ["O", 0.3511, 0.7044, 0.762], ["Ti", 0.5467, 0.0049, 0.6881], ["O", 0.8371, 0.6559, 0.6508], ["O", 0.8456, 0.8522, 0.9159], ["O", 0.4814, 0.4733, 0.9642], ["Ti", 0.5299, 0.3353, 0.6767], ["O", 0.2682, 0.8235, 0.8082], ["Be", 0.2405, 0.7567, 0.6689], ["Ti", 0.2934, 0.0097, 0.8046], ["O", 0.0307, 0.0052, 0.6509], ["O", 0.035, 0.1286, 0.7015], ["O", 0.9922, 0.164, 0.9162], ["O", 0.9807, 0.4958, 0.6504], ["Ti", 0.2627, 0.6888, 0.7241], ["O", 0.1683, 0.8565, 0.9627], ["Ti", 0.6718, 0.2026, 0.8989], ["Ti", 0.5042, 0.676, 0.7747], ["Ti", 0.3508, 0.6766, 0.9233], ["O", 0.9762, 0.4966, 0.9637], ["O", 0.6889, 0.8684, 0.9622], ["Ti", 0.7572, 0.7211, 0.7347], ["O", 0.8523, 0.3813, 0.8007], ["O", 0.5466, 0.7241, 0.8114], ["O", 0.9671, 0.3509, 0.6987], ["Be", 0.6184, 0.6664, 0.6687], ["O", 0.1153, 0.6445, 0.6928], ["O", 0.6392, 0.4456, 0.8168], ["O", 0.3633, 0.1717, 0.9635], ["O", 0.3195, 0.0236, 0.7646], ["Ti", 0.1492, 0.6768, 0.7846], ["O", 0.2597, 0.5302, 0.7097], ["O", 0.4846, 0.1618, 0.9136], ["O", 0.838, 0.1597, 0.9638], ["O", 0.8565, 0.6767, 0.9637], ["Ti", 0.2972, 0.14, 0.882], ["O", 0.1554, 0.3458, 0.652], ["Ti", 0.0091, 0.8553, 0.9339], ["O", 0.671, 0.8343, 0.7529], ["O", 0.3668, 0.4603, 0.7833], ["Ti", 0.5277, 0.2652, 0.841], ["Be", 0.0518, 0.8287, 0.7306], ["O", 0.1652, 0.3362, 0.9641], ["Ti", 0.7882, 0.0096, 0.7751], ["O", 0.5144, 0.0005, 0.6493], ["Be", 0.974, 0.8471, 0.7887], ["Ti", 0.723, 0.8785, 0.8327], ["Ti", 0.1334, 0.475, 0.6773], ["Ti", 0.6798, 0.688, 0.9001], ["O", 0.8246, 0.3924, 0.9075], ["O", 0.3169, 0.2924, 0.9155], ["O", 0.631, 0.3034, 0.6481], ["Ti", 0.347, 0.9828, 0.9371], ["O", 0.646, 0.8001, 0.6512], ["O", 0.4542, 0.3244, 0.8681], ["O", 0.2067, 0.5027, 0.9102], ["O", 0.652, 0.68, 0.7025], ["O", 0.4787, 0.9919, 0.9641], ["O", 0.9505, 0.8532, 0.7543], ["Be", 0.9515, 0.3407, 0.7838], ["Ti", 0.368, 0.1321, 0.7289], ["O", 0.2917, 0.6538, 0.6517], ["O", 0.1847, 0.8385, 0.6506], ["Ti", 0.8418, 0.512, 0.9419], ["O", 0.6825, 0.0005, 0.8055], ["O", 0.1098, 0.9761, 0.8085], ["Ti", 0.1592, 0.3198, 0.9243], ["O", 0.6675, 0.36, 0.9628], ["O", 0.1492, 0.1338, 0.8636], ["O", 0.6345, 0.5881, 0.764], ["O", 0.8617, 0.9097, 0.8032], ["Be", 0.2044, 0.4011, 0.7929], ["O", 0.9167, 0.7092, 0.7107], ["Ti", 0.8172, 0.0245, 0.9357], ["O", 0.3603, 0.0683, 0.8508], ["O", 0.9535, 0.6641, 0.9132], ["O", 0.4932, 0.2994, 0.7506], ["Ti", 0.5048, 0.3993, 0.7823]]}, "definitions": "The barrier for holes is the channel's valence edge less the insulator's, and that for electrons is the insulator's conduction edge less the channel's. By our own rule, the glass's valence edge passes over one filled level for every 20 anions, which in oxides usually puts it 0.2 to 0.7 eV under the highest, and with nitrogen can put it further. Its conduction edge passes over up to as many empty levels that are spread over fewer than ten atoms.", "run_times": ["r²SCAN and HSE06 on the channel's crystal (8 atoms): 8 s on 16 vCPUs (Intel Xeon).", "melt, quench and vibrations of the glass with PET-MAD, 6 runs (112 atoms): 3,502 to 3,728 s each on 4 vCPUs (AMD EPYC).", "r²SCAN relaxation of the glass in the DFT code, 6 runs (112 atoms): 191 to 747 s each on 16 vCPUs (AMD EPYC).", "levels of the glass in the DFT code, once with HSE06 and twice with dielectric-dependent PBE0, 6 runs (112 atoms): 295 to 376 s each on 16 vCPUs (AMD EPYC).", "melt and quench of the insulator on the channel with PET-MAD, 10 runs (278 atoms): 843 to 2,107 s each on 16 vCPUs (AMD EPYC, Intel Xeon).", "r²SCAN relaxation of the stack in the DFT code, 10 runs (374 atoms): 206 to 611 s each on 16 vCPUs (AMD EPYC, Intel Xeon)."]}